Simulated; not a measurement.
{"formula": "BaPdGe3", "space_group": "I4mm", "property": "orbital make-up of the electronic states", "method": {"name": "r²SCAN, with Löwdin's projections of the states", "program": "our DFT code", "known_error": "In our tests on 61 crystals, our DFT code and VASP agreed within 0.05 eV on a centre and 1 point on a share nine times in ten, but another choice of orbitals often changes a share by 10 to 60% of itself, and typically moves a centre by 0.1 eV, or by 0.3 for an early metal's d and 0.7 for a metal's p."}, "notes": ["Our DFT code projects the states on free atoms' orbitals, made orthogonal by Löwdin's method, and our own script averages over energy, so counts and shares are approximate.", "A shell's centre is the mean energy of the middle 80% of its filled states, over all its element's atoms, and its marks are the means around their 10% and 90% points. Its count includes its share of the bonds, so a formally empty shell has one too.", "Energies are from the Fermi level, and states are counted down to −12 eV, or −17 for Ba 5p, Ge 4s and Ge 4p. A shell may have gaps between its marks, so its centre is a mean and needn't be a level. Weight in a distant band can pull a mark far out, and the centre too.", "Densities of states are of both spins, and are converged to about 5%, except beside narrow peaks and in dips. Those at the Fermi level are averaged over about 0.1 eV, so beside a steep edge they take in its tail.", "The rest of the states lies in shells that aren't named, such as most elements' outer s, or in no orbital, as between the atoms. Most metals' empty p shells aren't projected on, so their neighbours' counts and shares take in part of that weight.", "The empty d shell of Ba is projected on for the shares, and not for the counts.", "The d shell of Ba is wide enough to take in part of the neighbours' states, so its weight at the Fermi level can be too high.", "These states are calculated without spin–orbit coupling, which would split Ba 5p."], "structure": {"cell": {"a": 4.574, "c": 10.424}, "sites": [["Ba", "2a", 0, 0, 0], ["Pd", "2a", 0, 0, 0.353], ["Ge", "2a", 0, 0, 0.6038], ["Ge", "4b", 0, 0.5, 0.2467]], "relaxed_in": "r²SCAN", "starting_structure": "a calculated one from the Materials Project"}, "values": {"filled_shells": {"Ba 5p": {"electrons_per_atom": 5.9, "centre_eV": -13.46, "lower_mark_eV": -13.7, "upper_mark_eV": -11.8}, "Pd 4d": {"electrons_per_atom": 9.3, "centre_eV": -3.56, "lower_mark_eV": -4.9, "upper_mark_eV": -2.0}, "Ge 4s": {"electrons_per_atom": 1.6, "centre_eV": -8.19, "lower_mark_eV": -11.0, "upper_mark_eV": -2.8}, "Ge 4p": {"electrons_per_atom": 2.8, "centre_eV": -3.07, "lower_mark_eV": -8.4, "upper_mark_eV": -0.7}}, "states_at_the_fermi_level_per_eV_per_atom": 0.35, "mean_states_per_eV_per_atom_in_ranges_from_the_fermi_level": {"−1.5 to 0 eV": 0.45, "−0.3 to 0 eV": 0.33, "0 to 0.3 eV": 0.39, "0 to 1.5 eV": 0.25}, "shares_at_the_fermi_level_percent": {"Ge 4p": 61, "Ba 5d": 13, "Pd 4d": 12, "Ge 4s": 8, "the rest": 6}, "states_at_the_fermi_level_per_eV_per_atom_of_its_element": {"Ba 5d": 0.22, "Pd 4d": 0.22, "Ge 4s": 0.047, "Ge 4p": 0.35}}, "ground_state": {"method": "r²SCAN", "program": "our DFT code", "energy_above_hull_meV_per_atom": 0, "magnetic_order": "none"}, "notes_on_the_results": {"notes": ["Within 1.5 eV of the Fermi level the density of states, per eV and atom and averaged over about 0.1 eV, is highest (0.56) at −1.05 eV. Within 1.5 eV of the Fermi level it is lowest (0.14) at +1.00 eV."]}, "run_times": {"this_property": ["Our DFT code, r²SCAN single point with density of states, 2 runs (5 atoms, 9×9×9 k-mesh, 16×16×16 k-mesh for the density of states): 56 s to 1.7 min each on 4 vCPUs (AMD EPYC).", "Of these, the runs added for the analysis of the shells used 6.8 vCPU-minutes.", "Of these, the runs added for the analysis of the Fermi level used 3.7 vCPU-minutes."]}}